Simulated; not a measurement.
{"material": "amorphous SiO₂/largely crystalline HfO₂ with an oxide layer of Po", "family": "dipole layers between amorphous silica and largely crystalline hafnia", "design": {"dopant": "Po", "codopant": null, "share": 50}, "added_cations_1e14_per_cm2": {"Po": 7.26}, "method": "Learned potentials made this structure. NEP89 quenched the two films, and PET-MAD relaxed them, and then, with every mass set to 25 u, melted the middle of the stack at 5000 K, held it at 3200 K for 4.5 ps, cooled it to 1400 K in 9 ps and then to 100 K, and relaxed it. r²SCAN at 500 eV (PAW, Γ point, dipole correction) then relaxed it for up to 12 steps, towards 0.12 eV/Å. Atoms tagged 0 stayed where the potentials put them, and those tagged 2 moved as one body. The undoped stacks' and crystalline oxides' values were calculated beforehand in the DFT code, with the same PAW files. A threshold shift is the vacuum step of a blank, which is the same stack with a layer of HfO₂, less this stack's.", "check_against_measurements": "This method missed its check: for six elements, differences between mean shifts were 0.32 V off, where 0.25 was allowed and predicting no change gives 0.44. That supports a large change's direction, and not its size. The other quantities are unchecked. No measured shift was compared for Po.", "limits": "There is no silicon channel, gate metal or fixed charge, and the layer was put at the interface by hand. The potentials have no explicit long-range electrostatics. PET-MAD's energies favour large dipoles more than r²SCAN's do, so it probably exaggerates differences between layers. The slab's free faces can set its gap. The melt's height is fixed by an assumed volume for each oxide, which the added thickness mostly repeats.", "note": "This is one small glass. Its step scatters from glass to glass by 0.6 to 1.2 V, depending on the layer, so only the mean of many is a prediction. A state's shares are as the DFT code divides it among the atoms, and another division would give other shares.", "zero_of_the_shifts": "The blank only adds HfO₂ to HfO₂, which should shift nothing, yet its vacuum step lies 0.26 ± 0.05 V from that of the stack with no layer, for an unknown cause. So the zero of these shifts is unsure by about that much, and those from the blank were mostly more negative than the measured ones.", "threshold_shift_of_all_cells_V": {"mean": -0.785, "standard_error": 0.059, "cells": 126, "mean_from_the_stack_with_no_layer": -0.517}, "r2SCAN": {"vacuum_step_hafnia_less_silica_eV": -0.784, "slab_gap_eV": 3.102, "highest_filled_state_shares": {"Si": 0.0, "O": 0.95, "Hf": 0.04, "Po": 0.0}, "lowest_empty_state_shares": {"Si": 0.0, "O": 0.49, "Hf": 0.03, "Po": 0.48}, "threshold_shift_V": -1.133, "largest_force_left_eV_per_angstrom": 0.483, "dopants": {"Po": {"effective_coordination_number": 4.28, "oxygen_bond_angstrom": 2.132, "share_of_its_oxygens_on_Si": 0.17, "share_of_its_oxygens_on_Hf": 0.57}}, "Si_O_Si_bridges": 44, "oxygens_on_one_Si": 8, "O_O_bonds": 0}, "structure_from_the_learned_potentials": {"cell_angstrom": [10.5, 10.5, 29.0], "elements": "Si Si O O Si O Si O O O O O Si O O O Si O O O O Si O O Si O O O O O Si O O O O O O Si O O Si O O O Si O O O O O O Si O Si O O O Si O Si Si O Si Si Si Si Si O Si O Si O O O O Hf O Hf O O Hf O O Hf Hf Hf O Hf Hf O Hf O O O O O O O O Hf Hf O O O Hf Hf O Hf O O O O O Hf O O Hf Hf O O O Hf O O O O O Hf O O O Hf Hf O O O O Hf Hf Hf O O O O O Po Po Po Po O Po Po O O O O O O O O O O O O O Po O Po", "tags": "111011001010100101001111001110011000111011100111001000000111101000000110222122221111121121111222212122212212221121122211112111211122212211212121111111111111111111111111", "positions_angstrom": [[8.145, 8.075, 10.894], [1.341, 5.465, 10.242], [9.334, 7.783, 9.81], [8.092, 8.083, 7.561], [0.329, 3.213, 8.761], [8.574, 7.767, 12.422], [3.524, 4.917, 7.587], [3.116, 3.634, 6.642], [1.58, 9.946, 10.498], [4.098, 6.416, 5.095], [4.461, 3.277, 11.32], [0.769, 2.7, 5.666], [1.213, 10.352, 12.083], [2.774, 8.664, 6.065], [2.64, 6.227, 7.228], [7.667, 1.435, 9.518], [5.498, 5.743, 5.727], [0.914, 4.729, 8.849], [1.29, 6.825, 5.139], [4.812, 10.078, 5.659], [3.855, 8.72, 10.276], [4.306, 4.721, 10.476], [10.455, 5.482, 11.088], [3.519, 0.904, 10.498], [6.309, 0.128, 5.853], [5.06, 5.32, 7.234], [6.539, 7.346, 16.149], [7.962, 2.806, 14.515], [3.478, 4.501, 9.105], [6.863, 2.955, 7.296], [2.055, 2.389, 6.622], [5.198, 2.082, 9.044], [0.767, 1.38, 12.327], [10.346, 6.828, 7.48], [1.585, 2.335, 8.18], [8.13, 5.674, 8.574], [10.342, 9.614, 12.683], [7.476, 0.69, 10.967], [5.954, 1.111, 11.432], [6.619, 6.899, 5.671], [9.618, 4.096, 11.28], [10.188, 2.967, 10.224], [7.032, 6.939, 10.583], [3.594, 10.123, 8.094], [2.75, 7.057, 5.834], [8.073, 4.454, 10.992], [5.853, 4.718, 9.839], [7.566, 9.576, 10.767], [6.418, 1.572, 5.094], [9.166, 7.465, 5.239], [8.422, 1.181, 12.149], [3.431, 10.082, 6.488], [10.021, 4.987, 5.729], [7.791, 7.989, 5.954], [2.642, 0.963, 6.124], [6.151, 4.342, 5.12], [6.517, 0.387, 7.438], [3.216, 7.393, 10.954], [1.998, 6.91, 9.974], [3.079, 10.045, 9.729], [4.796, 1.856, 10.586], [9.66, 3.036, 7.649], [7.25, 5.443, 9.966], [9.029, 7.041, 8.4], [10.364, 6.546, 5.869], [6.956, 3.012, 5.663], [6.589, 1.735, 8.324], [8.534, 3.008, 5.267], [9.867, 3.431, 6.074], [9.913, 3.619, 12.788], [9.54, 8.47, 13.523], [7.341, 9.453, 5.401], [6.266, 7.318, 23.9], [8.658, 9.066, 21.893], [3.458, 0.317, 23.848], [9.632, 1.714, 13.646], [5.937, 2.067, 22.089], [10.075, 0.314, 22.378], [6.265, 0.318, 23.9], [3.408, 9.068, 21.891], [0.62, 7.59, 18.564], [9.963, 5.67, 18.203], [7.223, 5.609, 18.205], [5.941, 2.005, 19.827], [0.896, 4.261, 18.699], [7.409, 9.066, 23.478], [4.456, 9.076, 17.85], [9.171, 1.884, 19.629], [4.824, 7.317, 22.373], [1.818, 6.0, 19.418], [3.711, 9.142, 19.753], [2.398, 10.04, 13.163], [8.564, 8.927, 14.731], [5.937, 5.566, 22.088], [3.408, 2.068, 21.891], [1.016, 0.314, 23.904], [3.408, 5.57, 21.891], [9.989, 3.863, 20.201], [8.706, 3.818, 23.852], [8.503, 5.68, 19.668], [2.161, 5.564, 23.478], [6.265, 3.818, 23.902], [0.686, 9.066, 22.09], [1.147, 7.108, 16.592], [7.411, 5.566, 23.478], [2.161, 2.065, 23.478], [2.412, 4.676, 11.207], [7.41, 2.066, 23.479], [1.016, 3.815, 23.906], [3.456, 3.817, 23.846], [4.361, 6.246, 11.073], [4.598, 7.357, 20.138], [8.658, 2.068, 21.894], [6.14, 7.252, 18.152], [9.893, 0.661, 15.467], [3.458, 7.318, 23.849], [10.073, 7.315, 22.378], [4.825, 3.818, 22.374], [4.13, 6.695, 14.501], [0.382, 2.263, 18.252], [6.874, 0.646, 15.904], [3.762, 5.382, 19.641], [0.686, 5.565, 22.092], [7.574, 3.163, 19.387], [3.776, 3.635, 14.101], [7.355, 7.431, 19.895], [0.685, 2.065, 22.093], [8.434, 9.889, 16.541], [4.929, 3.807, 20.295], [2.212, 10.35, 16.381], [1.017, 7.315, 23.903], [2.162, 9.064, 23.477], [10.074, 3.815, 22.379], [9.85, 7.367, 20.19], [8.707, 7.317, 23.853], [8.707, 0.316, 23.851], [4.634, 0.372, 20.238], [8.397, 9.239, 19.71], [4.825, 0.318, 22.375], [1.039, 1.52, 16.443], [5.936, 9.068, 22.088], [7.395, 0.562, 20.045], [8.658, 5.569, 21.893], [5.649, 3.566, 15.733], [7.194, 9.107, 17.99], [3.469, 4.214, 16.356], [5.981, 7.444, 14.281], [6.144, 3.592, 13.739], [7.254, 2.466, 16.806], [9.697, 8.965, 17.973], [1.943, 3.538, 13.141], [4.294, 0.105, 16.458], [8.632, 1.063, 17.799], [1.64, 5.287, 14.252], [2.92, 3.881, 18.505], [0.78, 2.574, 14.723], [3.003, 2.24, 16.38], [0.16, 7.458, 14.093], [1.892, 8.923, 19.216], [5.56, 1.892, 17.883], [6.701, 5.511, 13.736], [1.202, 4.317, 16.661], [4.474, 9.268, 14.839], [9.929, 0.155, 20.286], [4.515, 5.985, 17.929], [2.589, 8.274, 14.305], [2.549, 7.577, 12.398], [0.094, 5.786, 15.516]]}, "structure_after_r2SCAN": {"cell_angstrom": [10.5, 10.5, 29.0], "elements": "Si Si O O Si O Si O O O O O Si O O O Si O O O O Si O O Si O O O O O Si O O O O O O Si O O Si O O O Si O O O O O O Si O Si O O O Si O Si Si O Si Si Si Si Si O Si O Si O O O O Hf O Hf O O Hf O O Hf Hf Hf O Hf Hf O Hf O O O O O O O O Hf Hf O O O Hf Hf O Hf O O O O O Hf O O Hf Hf O O O Hf O O O O O Hf O O O Hf Hf O O O O Hf Hf Hf O O O O O Po Po Po Po O Po Po O O O O O O O O O O O O O Po O Po", "tags": "111011001010100101001111001110011000111011100111001000000111101000000110222122221111121121111222212122212212221121122211112111211122212211212121111111111111111111111111", "positions_angstrom": [[8.195, 8.027, 10.905], [1.353, 5.435, 10.309], [9.36, 7.779, 9.796], [8.092, 8.083, 7.561], [0.343, 3.235, 8.749], [8.712, 7.671, 12.387], [3.524, 4.917, 7.587], [3.116, 3.634, 6.642], [1.696, 9.778, 10.468], [4.098, 6.416, 5.095], [4.496, 3.194, 11.275], [0.769, 2.7, 5.666], [1.321, 10.294, 12.011], [2.774, 8.664, 6.065], [2.64, 6.227, 7.228], [7.677, 1.411, 9.505], [5.498, 5.743, 5.727], [0.948, 4.75, 8.87], [1.29, 6.825, 5.139], [4.812, 10.078, 5.659], [4.005, 8.588, 10.147], [4.479, 4.602, 10.381], [10.432, 5.499, 11.082], [3.6, 0.752, 10.541], [6.309, 0.128, 5.853], [5.06, 5.32, 7.234], [6.898, 7.282, 16.025], [8.237, 2.652, 14.461], [3.516, 4.472, 9.105], [6.863, 2.955, 7.296], [2.055, 2.389, 6.622], [5.188, 2.025, 9.045], [0.891, 1.339, 12.14], [10.346, 6.828, 7.48], [1.585, 2.335, 8.18], [8.13, 5.674, 8.574], [10.421, 9.588, 12.567], [7.541, 0.651, 10.952], [6.018, 1.066, 11.447], [6.619, 6.899, 5.671], [9.686, 4.068, 11.305], [10.203, 2.967, 10.201], [7.074, 6.878, 10.621], [3.594, 10.123, 8.094], [2.75, 7.057, 5.834], [8.119, 4.41, 11.053], [5.985, 4.582, 9.769], [7.61, 9.53, 10.801], [6.418, 1.572, 5.094], [9.166, 7.465, 5.239], [8.505, 1.182, 12.098], [3.431, 10.082, 6.488], [10.021, 4.987, 5.729], [7.791, 7.989, 5.954], [2.642, 0.963, 6.124], [6.151, 4.342, 5.12], [6.517, 0.387, 7.438], [3.425, 7.322, 11.003], [2.074, 6.87, 10.19], [3.176, 9.918, 9.704], [4.836, 1.748, 10.585], [9.66, 3.036, 7.649], [7.334, 5.392, 9.988], [9.029, 7.041, 8.4], [10.364, 6.546, 5.869], [6.956, 3.012, 5.663], [6.589, 1.735, 8.324], [8.534, 3.008, 5.267], [9.867, 3.431, 6.074], [10.101, 3.543, 12.759], [9.754, 8.362, 13.424], [7.341, 9.453, 5.401], [6.857, 7.142, 23.722], [9.249, 8.891, 21.714], [4.049, 0.141, 23.669], [9.851, 1.592, 13.551], [6.528, 1.892, 21.911], [10.666, 0.138, 22.2], [6.856, 0.142, 23.722], [4.0, 8.892, 21.712], [1.14, 7.47, 18.396], [10.475, 5.538, 18.002], [7.796, 5.438, 17.983], [6.46, 1.83, 19.696], [1.404, 4.118, 18.483], [8.001, 8.891, 23.299], [4.905, 9.069, 17.655], [9.698, 1.713, 19.446], [5.415, 7.142, 22.195], [2.344, 5.874, 19.171], [4.242, 8.985, 19.586], [2.422, 10.077, 13.184], [8.84, 8.742, 14.685], [6.528, 5.391, 21.91], [3.999, 1.893, 21.713], [1.607, 0.138, 23.725], [3.999, 5.395, 21.713], [10.542, 3.697, 20.004], [9.297, 3.642, 23.674], [9.055, 5.493, 19.493], [2.752, 5.389, 23.3], [6.856, 3.643, 23.724], [1.277, 8.89, 21.912], [1.527, 7.108, 16.355], [8.002, 5.391, 23.3], [2.752, 1.889, 23.3], [2.332, 4.517, 11.229], [8.001, 1.89, 23.3], [1.607, 3.64, 23.728], [4.048, 3.641, 23.668], [4.458, 6.061, 11.056], [5.157, 7.192, 19.896], [9.249, 1.892, 21.716], [6.653, 7.026, 18.049], [10.242, 0.426, 15.272], [4.049, 7.142, 23.671], [10.665, 7.139, 22.2], [5.416, 3.642, 22.196], [4.251, 6.601, 14.975], [0.833, 2.161, 17.968], [7.206, 0.441, 15.81], [4.261, 5.189, 19.489], [1.277, 5.389, 21.913], [8.092, 2.987, 19.18], [4.087, 3.691, 13.972], [7.91, 7.198, 19.763], [1.276, 1.89, 21.915], [8.793, 9.695, 16.449], [5.488, 3.646, 20.115], [2.624, 10.141, 16.13], [1.609, 7.139, 23.725], [2.754, 8.888, 23.299], [10.665, 3.639, 22.201], [10.413, 7.202, 20.016], [9.298, 7.142, 23.675], [9.298, 0.14, 23.673], [5.214, 0.183, 20.074], [8.925, 9.05, 19.597], [5.416, 0.143, 22.197], [1.393, 1.288, 16.22], [6.527, 8.892, 21.909], [7.968, 0.413, 19.865], [9.249, 5.393, 21.715], [5.914, 3.096, 15.578], [7.626, 8.936, 17.943], [3.936, 4.06, 16.222], [6.013, 7.207, 14.289], [6.392, 3.35, 13.617], [7.648, 2.29, 16.688], [10.147, 8.812, 17.822], [2.184, 3.418, 13.057], [4.748, 0.06, 16.295], [9.101, 0.944, 17.576], [1.797, 5.209, 13.915], [3.386, 3.661, 18.41], [0.978, 2.496, 14.658], [3.311, 2.103, 16.148], [0.458, 7.403, 13.92], [2.416, 8.792, 19.048], [5.968, 1.716, 17.777], [6.796, 5.254, 13.817], [1.755, 4.399, 16.451], [4.784, 9.231, 14.64], [10.483, -0.006, 20.079], [5.073, 5.706, 17.777], [2.79, 8.393, 14.412], [3.234, 7.661, 12.552], [0.478, 5.717, 15.356]]}, "run_times": ["melt and quench of 2 cells with the learned potential PET-MAD, 64 runs (168 atoms): 2,073 to 5,626 s each on 4 vCPUs (AMD EPYC, Intel Xeon).", "r²SCAN relaxation, 128 runs (168 atoms): 518 to 2,267 s each on 16 vCPUs (AMD EPYC, Intel Xeon).", "HSE06 single point, 4 runs (168 atoms): 678 to 897 s each on 16 vCPUs (AMD EPYC)."]}